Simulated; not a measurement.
{"formula": "GeN2Br2", "space_group": "C2/m", "property": "relaxed structure and formation energy", "method": {"name": "r²SCAN+rVV10", "program": "dft", "known_error": "On layered crystals in our tests, it missed measured formation enthalpies by 0.08 eV per atom and volumes by 1.9% on average. Its competing phases and elements may have used any of our builds. Put on one zero, their energies agreed within 0.13 meV per atom in nine of ten, but about one magnetic run in fifty ended in another state."}, "notes": ["A learned potential took the relaxation's first steps, and DFT finished it. No distortion of lower symmetry was looked for, except any that an order of spins or orbitals brings, so the crystal may be unstable against one.", "The hull is built from a list of measured and predicted phases of these elements, in the same method. Most of those were relaxed by a learned potential and then loosely by DFT, which in a few left the potential's cell as it was.", "Our list of phases has no other structure of this formula, so none was compared.", "The gap in r²SCAN+rVV10 is typically 20 to 30% too narrow, by our tests."], "values": {"formation_energy_eV_per_atom": -0.338, "energy_above_hull_meV_per_atom": 62, "cohesive_energy_eV_per_atom": 3.66, "band_gap_eV": 2.64, "gap_is_direct": false, "least_direct_gap_eV": 3.07, "density_g_per_cm3": 3.29, "volume_Å3_per_atom": 26.26, "magnetic_order": "none", "dimensions_of_bonding": 2, "is_polar": false, "nearest_neighbours_Å": {"N–N": 1.09, "Ge–Br": 2.81}, "neighbours": {"Ge": "6 Br at 2.81 Å [GeBr₆ octahedron]", "N": "1 N at 1.09 Å", "Br": "3 Ge at 2.81 Å"}, "shortest_distances_of_other_pairs_Å": {"Ge–Ge": 3.98}, "lowest_mixture_of_other_formulas": [{"formula": "GeNBr", "space_group": "Pca2_1", "share_of_atoms": 0.4, "formation_energy_eV_per_atom": -0.411, "structure_is_from": "our own calculations"}, {"formula": "GeBr4", "space_group": "Pa-3", "share_of_atoms": 0.333, "formation_energy_eV_per_atom": -0.67, "structure_is_from": "the Materials Project"}, {"formula": "N2", "space_group": "P4_2/mnm", "share_of_atoms": 0.267, "formation_energy_eV_per_atom": -0.047, "structure_is_from": "the Materials Project"}], "energy_above_that_mixture_meV_per_atom": 62}, "structure": {"cell": {"a": 6.896, "b": 3.98, "c": 9.66, "beta": 98}, "sites": [["Ge", "2a", 0, 0, 0], ["N", "4i", 0.0584, 0, 0.467], ["Br", "4i", 0.3661, 0, 0.1691]], "relaxed_in": "r²SCAN+rVV10", "before_relaxation": {"source": "a calculated one from the Alexandria database", "space_group": "C2/m", "cell": {"a": 7.055, "b": 4.066, "c": 10.907, "beta": 95.27}, "sites": [["Ge", "2a", 0, 0, 0], ["N", "4i", 0.0501, 0, 0.4634], ["Br", "4i", 0.3541, 0, 0.1479]]}}, "notes_on_the_results": {"notes": ["Through its 6 Br, Ge shares edges with 6 Ge. That count leaves out N.", "The strongest bonds, judged by their lengths, form layers and separate N₂ groups, and the shortest contact between those is N–N at 3.30 Å. That joins two of one kind of part, and not parts of different kinds.", "The formation energy is relative to diamond Ge, N₂ molecules and solid Br₂.", "No moments survive from a start with parallel spins.", "The band gap is indirect, from a point near k = (0.35, 0.1, 0.24) to the zone-boundary point k = (0, 0, 0.5). The least direct gap lies at the zone-boundary point k = (0, 0, 0.5). Here k is in the reciprocal axes of the conventional cell."]}, "run_times": {"relaxation_and_ground_state": ["The learned potential PET-MAD, first guess at the structure, which DFT may not use (5 atoms): 18 s on 4 vCPUs (AMD EPYC).", "r²SCAN+rVV10 single point (5 atoms, 72 k-points, spin-polarised): 8 s on 4 vCPUs (Intel Xeon).", "r²SCAN+rVV10 relaxation (5 atoms, 72 k-points, 7 steps): 14 s on 4 vCPUs (Intel Xeon).", "r²SCAN+rVV10 relaxation (5 atoms, 288 k-points, 4 steps): 9 s on 16 vCPUs (Intel Xeon).", "r²SCAN+rVV10 single point with band energies, 2 runs (5 atoms, 72 k-points): 7 s (bands at 32 k-points) and 10 s (bands at 141 k-points) on 4 vCPUs (Intel Xeon).", "Together these used 6.2 vCPU-minutes."]}}